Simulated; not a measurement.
{"formula": "Pd5PtCu6", "space_group": "Cmmm", "property": "Bader charges", "method": {"name": "r²SCAN, with Bader's analysis of the density", "program": "our DFT code", "known_error": "In our tests on over 100 crystals, our DFT code's and VASP's mean charges of an element differed by 0.01 e in the median, and by about 0.3 e at most, in perchlorates, where our DFT code's match a calculation with all the electrons."}, "notes": ["A Bader charge is not an oxidation state: in a salt it's usually smaller, and in an alloy it also counts how the atoms share the space.", "Our own script averages the atoms' charges, and gives any maximum of the density on a bond between two like atoms of a non-metal or metalloid to those atoms.", "Electrons between the atoms, as in an electride, count as an atom's unless the density has a maximum there.", "The values leave out spin–orbit coupling."], "values": {"mean_charges_e": {"Pd": -0.24, "Pt": -0.54, "Cu": 0.29}, "mean_basin_volumes_Å3": {"Pd": 15.5, "Pt": 17.6, "Cu": 10.7}}, "structure": {"cell": {"a": 4.223, "b": 12.669, "c": 5.945}, "sites": [["Pd", "2a", 0, 0, 0], ["Pd", "4i", 0, 0.3324, 0], ["Pd", "4j", 0, 0.333, 0.5], ["Pt", "2d", 0, 0, 0.5], ["Cu", "4l", 0, 0.5, 0.2499], ["Cu", "8n", 0, 0.1663, 0.2503]], "relaxed_in": "r²SCAN", "starting_structure": "a calculated one from the Alexandria database"}, "ground_state": {"method": "r²SCAN", "program": "our DFT code", "energy_above_hull_meV_per_atom": 5, "magnetic_order": "none"}, "run_times": {"this_property": ["Our DFT code, r²SCAN single point with Bader charges (12 atoms, 540 k-points): 48 s on 4 vCPUs (AMD EPYC)."]}}